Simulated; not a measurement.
{"formula": "Mg6Pt", "space_group": "Cmcm", "property": "relaxed structure and formation energy", "method": {"name": "r²SCAN", "program": "dft", "known_error": "On alloys and other crystals with few anions or none in our tests, it missed measured formation enthalpies by 0.05 eV per atom and volumes by 1.5% on average. Its competing phases and elements may have used any of our builds. Put on one zero, their energies agreed within 0.13 meV per atom in nine of ten, but about one magnetic run in fifty ended in another state."}, "notes": ["A learned potential took the relaxation's first steps, and DFT finished it. No distortion of lower symmetry was looked for, except any that an order of spins or orbitals brings, so the crystal may be unstable against one.", "The values with spin–orbit coupling rest on a further run, with no atom moved. All the others leave it out.", "The hull is built from a list of measured and predicted phases of these elements, in the same method. Most of those were relaxed by a learned potential and then loosely by DFT, which in a few left the potential's cell as it was.", "In our tests the cohesive energies of 22 transition metals missed by 0.4 eV per atom on average, and a compound carries its elements' errors in proportion.", "The states at the Fermi level are averaged over about 0.1 eV.", "A label such as Mg1 counts that element's sites, in the structure's order.", "The formation energy is relative to hcp Mg and fcc Pt.", "Our list of phases has no other structure of this formula, so none was compared."], "structure": {"cell": {"a": 8.378, "b": 7.353, "c": 9.285}, "sites": [["Mg", "8e", 0.1736, 0, 0], ["Mg", "8f", 0, 0.3373, 0.0875], ["Mg", "8g", 0.1838, 0.7115, 0.25], ["Pt", "4c", 0, 0.0343, 0.25]], "relaxed_in": "r²SCAN", "before_relaxation": {"source": "a calculated one from the Alexandria database", "space_group": "Cmcm", "cell": {"a": 8.408, "b": 7.252, "c": 9.54}, "sites": [["Mg", "8e", 0.1722, 0, 0], ["Mg", "8f", 0, 0.344, 0.0929], ["Mg", "8g", 0.1837, 0.7088, 0.25], ["Pt", "4c", 0, 0.0346, 0.25]]}}, "values": {"formation_energy_eV_per_atom": -0.347, "energy_above_hull_meV_per_atom": 7, "cohesive_energy_eV_per_atom": 2.62, "band_gap_eV": 0.0, "states_at_fermi_level_per_eV_per_atom": 0.36, "unenhanced_sommerfeld_coefficient_mJ_per_K2_per_mol_of_atoms": 0.85, "density_g_per_cm3": 3.96, "volume_Å3_per_atom": 20.43, "magnetic_order": "none", "formation_energy_with_spin_orbit_eV_per_atom": -0.338, "band_gap_with_spin_orbit_eV": 0.0, "states_at_fermi_level_with_spin_orbit_per_eV_per_atom": 0.36, "dimensions_of_bonding": 3, "is_polar": false, "nearest_neighbours_Å": {"Mg–Pt": 2.69}, "neighbours": {"Mg1": "2 Pt at 2.75 Å and 9 Mg at 2.91 to 3.15 Å", "Mg2": "1 Pt at 2.69 Å and 12 Mg at 2.89 to 3.51 Å", "Mg3": "2 Pt at 2.83 and 2.95 Å and 11 Mg at 3.04 to 3.51 Å", "Pt": "10 Mg at 2.69 to 2.95 Å"}, "lowest_mixture_of_other_formulas": [{"formula": "Mg3Pt", "space_group": "P6_3cm", "share_of_atoms": 0.571, "formation_energy_eV_per_atom": -0.62, "structure_is_from": "the Materials Project"}, {"formula": "Mg", "share_of_atoms": 0.429}], "energy_above_that_mixture_meV_per_atom": 7}, "measured": ["Measured on Mg6Pt (F-43m): formation enthalpy -206.5 kJ/mol (powder, 298 K, solution calorimetry)."], "notes_on_the_results": {"notes": ["The relaxed crystal is itself among the listed phases, one from Alexandria.", "No moments survive from a start with parallel spins."]}, "run_times": {"relaxation_and_ground_state": ["The learned potential PET-MAD, first guess at the structure, which DFT may not use (14 atoms): 14 s on 4 vCPUs (AMD EPYC).", "r²SCAN single point, 2 runs (14 atoms): 9 s (144 k-points, light settings) and 27 s (32 k-points, spin-polarised) on 4 vCPUs.", "r²SCAN single point, 2 runs (14 atoms): 10 s (144 k-points, spin-polarised, light settings) and 14 s (360 k-points) on 16 vCPUs (AMD EPYC).", "r²SCAN relaxation (14 atoms, 144 k-points, 5 steps): 6 s on 16 vCPUs (Intel Xeon 6975P-C).", "r²SCAN single point with band energies (14 atoms, 192 k-points, bands at 145 k-points): 20 s on 16 vCPUs (AMD EPYC).", "r²SCAN single point with density of states (14 atoms, 64 k-points, 512-point k-mesh for the density of states): 30 s on 4 vCPUs (Intel Xeon Platinum 8259CL).", "r²SCAN+SOC single point with density of states (14 atoms, 64 k-points, 512-point k-mesh for the density of states): 17 s on 16 vCPUs (AMD EPYC).", "Together these used 23 vCPU-minutes."]}}